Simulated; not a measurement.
{"formula": "SrIr2Ge2", "space_group": "I4/mmm", "property": "surface energy and work function", "of": {"face": "(0 0 1)", "termination": "half a plane of Sr, with Ge at 1.42 Å beneath it as cut"}, "method": {"name": "r²SCAN on a slab", "program": "dft", "known_error": "In our r²SCAN tests, work functions were 0.2 eV too low on average and up to 0.7 (37 faces of 16 crystals), and five elements' mean surface energies within 21% of measurement; compounds' are untested."}, "notes": ["The surface stress is rough: in our test on one face of a metal, it went from 0.8 to 1.9 N/m with the mesh and the thickness.", "The cut leaves half of one plane on each side, and a face that ends in a whole plane can have very different values.", "The cut breaks 22.7 Sr–Ge (3.29 Å), 22.7 Sr–Ir (3.42 Å) and 5.7 Ge–Ge (2.83 Å) bonds per nm², for the two new faces together.", "The slab is bare and stoichiometric. A learned potential (PET-OMat) chose its cut and starting positions, from which r²SCAN relaxed it. A reconstruction may have been missed, and no other thickness was tried.", "The values leave out spin–orbit coupling."], "structure": {"cell": {"a": 4.2, "c": 10.794}, "sites": [["Sr", "2a", 0, 0, 0], ["Ir", "4d", 0, 0.5, 0.25], ["Ge", "4e", 0, 0, 0.3687]], "relaxed_in": "r²SCAN", "starting_structure": "a calculated one from the Materials Project", "slab": {"atoms": 30, "thickness_A": 16.2, "surface_cell": {"a": 5.94, "b": 5.94, "gamma": 90.0}}}, "values": {"surface_energy_J_per_m2": 0.95, "work_function_eV": 1.66, "tensile_surface_stress_averaged_over_directions_N_per_m": 1.1, "outer_atoms_move_out_from_slab_middle_A": {"Sr": -0.26}}, "ground_state": {"method": "r²SCAN", "program": "dft", "energy_above_hull_meV_per_atom": 0, "magnetic_order": "none"}, "run_times": {"this_property": ["The learned potential PET-OMat, first guess at the structure, which DFT may not use (5 atoms): 10 s on 4 vCPUs (Intel Xeon).", "The learned potential PET-OMat, screening and relaxations of candidate slabs, 3 runs (at most 112 atoms): from 33 s (1 face) to 88 s (12 faces) on 16 vCPUs (AMD EPYC), summing to 2.7 min.", "r²SCAN relaxation in a fixed cell, 4 runs (cell with vacuum): from 29 s (30 atoms, 49 k-points, 4 steps) to 88 s (40 atoms, 30 k-points, 5 steps) on 16 vCPUs (AMD EPYC), summing to 3.6 min.", "r²SCAN single point, 4 runs: from 56 s (5 atoms, 2,873 k-points) to 2.8 min (10 atoms, 1,300 k-points) on 4 vCPUs (AMD EPYC), summing to 6.8 min.", "r²SCAN single point, 4 runs: from 33 s (10 atoms, 1,071 k-points) to 77 s (30 atoms, 91 k-points, cell with vacuum) on 16 vCPUs (AMD EPYC), summing to 3.5 min.", "Together these used 3.1 vCPU-hours.", "These runs were for 4 cuts of its faces together."]}}